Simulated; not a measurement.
{"material": "amorphous Ta₄₂Hf₃₀Sr₁₅Zr₁₃ oxide", "family": "amorphous high-κ oxides", "design": {"base": "Ta", "second": "Sr", "second_percent": 15, "third": "Zr", "third_percent": 13, "fourth": "Hf", "fourth_percent": 30, "nitrogen": 0}, "nominal_atomic_percent": {"Hf": 9.8, "O": 67.32, "Sr": 4.9, "Ta": 13.73, "Zr": 4.25}, "method": "One cell of this glass, which learned potentials quenched from the melt and DFT then relaxed. One cell's values scatter about the glass's. Springs kept the hot anions from pairing. So fast a quench leaves more disorder than a real glass has, and the composition may really crystallise or unmix. VASP then calculated the cells in r²SCAN+rVV10 at one k-point, without spin. A learned potential proposes how the ions follow a strain or a field, and directions in which it slides are pinned. That can leave one cell's modulus a fifth too high. The moduli are Voigt's averages, an upper bound. Neighbours are counted within 1.32 times the cation's usual distance to its three nearest anions, and their means are over the cations. The mean bond length averages each kind of bond's median. The formation energy is from the elements' crystals and molecules, with no correction. The electrons' responses are plain r²SCAN's. The spectrum is of independent electrons on a finer mesh, with the empty bands raised by HSE06's shift. Tauc's line is fitted where α is 30,000 to 200,000 per cm, and no gap is given where it ends well below the cells' lowest transitions. The index is at 633 nm, from ε∞ in a finite field, with that spectrum's dispersion.", "check_against_measurements": {"summary": "Against measurements on dense films and bulk glasses of oxides and oxynitrides, this method's mean error, and its root-mean-square error in a change, were: density 1% low and 5% (45 cases); Young's modulus 18% low and 21% (29 cases); index 1% high and 3% (34 cases); dielectric constant κ 3% low and 37% (76 cases); Tauc gap 13% low and 23% (31 cases, and 1 with no value). Over amorphous materials of all sorts, they were 1% high and 2% for 50 bond lengths, and 1% high and 13% for 53 coordination numbers. No formation energy or thermal conductivity was compared.", "properties": {"density": {"bar": "met", "least_change_taken_as_resolved": "12%"}, "Young's modulus": {"bar": "missed, with an error in a change of 21% (23% among films), against a bar of 11% and 64% for predicting no change", "least_change_taken_as_resolved": "26%"}, "refractive index": {"bar": "missed, with an error in a change of 4.1% among films, against a bar of 3.5% and 19% for predicting no change", "least_change_taken_as_resolved": "7%"}, "dielectric constant κ": {"bar": "missed, with an error in a change of 37% (45% among films), against a bar of 15% and 90% for predicting no change", "least_change_taken_as_resolved": "57%"}, "Tauc gap": {"bar": "missed, with an error in a change of 23%, against a bar of 9% and 39% for predicting no change", "least_change_taken_as_resolved": "26%"}, "mean bond length": {"bar": "missed, with an error in a change of 2.7% among films, against a bar of 2% and 22% for predicting no change", "least_change_taken_as_resolved": "4%"}, "mean coordination number": {"bar": "missed, with an error in a change of 13% (15% among films), against a bar of 10% and 69% for predicting no change", "least_change_taken_as_resolved": "17%"}}}, "atoms_in_the_cell": {"Hf": 10, "O": 68, "Sr": 5, "Ta": 14, "Zr": 4}, "density_g_per_cm3": 7.763, "youngs_modulus_gpa": 127.767, "mean_coordination": 6.212, "mean_bond_length_angstrom": 2.144, "formation_energy_ev_per_atom": -3.403, "bulk_modulus_gpa": 95.996, "shear_modulus_gpa": 49.98, "failures": [], "structure_from_the_learned_potential": {"cubic_cell_side_angstrom": 11.033, "positions_angstrom": {"Hf": [[4.195, 2.167, 2.697], [1.105, 3.059, 10.623], [4.932, 2.756, 5.853], [9.337, 9.487, 1.296], [8.348, 7.494, 8.979], [10.312, 5.912, 0.475], [1.216, 0.599, 2.178], [0.591, 7.507, 8.614], [3.466, 10.255, 4.033], [7.136, 0.268, 2.876]], "O": [[1.651, 0.591, 8.578], [8.686, 1.732, 2.755], [1.144, 5.71, 7.707], [8.755, 3.33, 8.665], [1.672, 4.392, 1.095], [7.947, 4.497, 4.185], [8.352, 9.03, 10.513], [9.642, 1.129, 6.246], [3.867, 5.759, 8.236], [10.296, 10.27, 3.119], [8.289, 3.299, 0.467], [5.78, 1.27, 1.95], [6.658, 7.045, 4.598], [5.096, 1.692, 7.528], [10.019, 8.487, 7.971], [3.095, 3.439, 6.532], [3.293, 0.353, 2.309], [10.266, 4.959, 2.203], [0.255, 10.241, 6.507], [5.685, 9.826, 9.69], [5.116, 7.824, 7.099], [7.369, 0.875, 4.73], [1.656, 9.551, 1.995], [10.581, 7.929, 1.172], [6.556, 1.276, 9.879], [0.923, 6.755, 10.439], [6.107, 4.356, 8.635], [7.036, 2.905, 6.236], [3.741, 5.562, 3.154], [1.24, 5.159, 4.08], [8.569, 6.379, 10.775], [10.736, 4.423, 10.244], [3.909, 10.028, 6.048], [0.793, 3.225, 8.214], [1.838, 1.103, 0.095], [7.574, 6.482, 7.322], [9.769, 4.222, 6.324], [5.634, 10.088, 3.787], [0.016, 2.384, 1.559], [4.351, 3.636, 1.213], [2.278, 8.359, 7.973], [0.054, 7.684, 4.264], [10.676, 2.79, 4.295], [2.858, 3.531, 9.648], [3.046, 6.609, 5.659], [3.967, 8.279, 3.43], [7.724, 9.284, 8.039], [10.73, 10.905, 0.789], [6.23, 6.001, 2.315], [1.432, 0.069, 4.2], [10.472, 1.841, 10.238], [4.139, 1.325, 4.662], [5.448, 5.007, 5.935], [7.774, 9.306, 2.559], [7.746, 0.532, 7.817], [8.172, 0.229, 0.583], [5.814, 8.438, 1.021], [2.06, 8.849, 4.93], [6.23, 7.044, 9.427], [3.224, 8.713, 10.721], [4.331, 6.299, 0.111], [2.09, 2.53, 2.93], [9.175, 9.354, 5.49], [2.112, 6.902, 1.738], [9.889, 6.172, 8.518], [9.736, 10.819, 9.049], [5.362, 3.453, 3.87], [0.744, 9.246, 10.025]], "Sr": [[9.162, 6.473, 5.335], [1.15, 1.564, 6.224], [3.993, 0.918, 9.656], [6.24, 10.27, 6.247], [6.58, 4.913, 0.07]], "Ta": [[9.242, 1.879, 0.89], [1.541, 8.342, 0.613], [5.017, 8.122, 10.498], [0.426, 0.147, 9.862], [3.373, 8.24, 6.52], [0.544, 3.802, 3.04], [7.489, 10.631, 9.6], [9.422, 10.373, 7.11], [2.55, 4.463, 8.002], [5.783, 5.935, 7.582], [0.062, 9.537, 4.661], [6.264, 5.184, 4.002], [3.391, 5.25, 1.375], [10.212, 4.308, 8.115]], "Zr": [[2.172, 6.969, 3.897], [8.683, 2.442, 4.974], [5.976, 8.165, 3.047], [6.979, 2.481, 8.234]]}}, "structure_relaxed_by_dft": {"cubic_cell_side_angstrom": 10.992, "positions_angstrom": {"Hf": [[4.19, 2.135, 2.676], [1.121, 3.038, 10.595], [4.93, 2.735, 5.816], [9.299, 9.443, 1.273], [8.299, 7.466, 8.935], [10.243, 5.877, 0.48], [1.211, 0.583, 2.171], [0.577, 7.475, 8.596], [3.456, 10.219, 4.015], [7.127, 0.258, 2.898]], "O": [[1.666, 0.57, 8.545], [8.653, 1.731, 2.759], [1.107, 5.681, 7.675], [8.723, 3.33, 8.671], [1.678, 4.363, 1.111], [7.892, 4.465, 4.141], [8.312, 8.996, 10.462], [9.618, 1.118, 6.212], [3.849, 5.767, 8.196], [10.215, 10.26, 3.088], [8.296, 3.349, 0.497], [5.774, 1.231, 1.938], [6.629, 7.006, 4.572], [5.101, 1.632, 7.474], [9.971, 8.433, 7.903], [3.105, 3.411, 6.512], [3.284, 0.317, 2.277], [10.234, 4.934, 2.217], [0.259, 10.185, 6.471], [5.657, 9.81, 9.621], [5.11, 7.816, 7.032], [7.306, 0.903, 4.743], [1.617, 9.468, 2.067], [10.522, 7.872, 1.189], [6.541, 1.304, 9.863], [0.914, 6.711, 10.421], [6.059, 4.35, 8.59], [7.018, 2.929, 6.231], [3.806, 5.541, 3.148], [1.284, 5.127, 4.086], [8.507, 6.365, 10.742], [10.715, 4.396, 10.215], [3.845, 10.024, 6.055], [0.809, 3.197, 8.18], [1.844, 1.092, 0.098], [7.555, 6.457, 7.269], [9.707, 4.2, 6.31], [5.615, 10.055, 3.792], [0.023, 2.367, 1.559], [4.36, 3.61, 1.198], [2.289, 8.307, 8.004], [0.058, 7.646, 4.224], [10.657, 2.773, 4.286], [2.867, 3.548, 9.624], [3.012, 6.58, 5.658], [3.957, 8.245, 3.44], [7.7, 9.267, 7.99], [10.707, 10.851, 0.778], [6.233, 6.007, 2.262], [1.416, 0.072, 4.186], [10.436, 1.827, 10.2], [4.115, 1.299, 4.636], [5.412, 4.985, 5.886], [7.746, 9.257, 2.544], [7.735, 0.557, 7.798], [8.155, 0.231, 0.564], [5.768, 8.446, 0.998], [2.048, 8.816, 4.925], [6.198, 7.027, 9.366], [3.192, 8.733, 10.723], [4.307, 6.292, 0.085], [2.102, 2.496, 2.908], [9.139, 9.316, 5.433], [2.118, 6.849, 1.733], [9.839, 6.144, 8.538], [9.702, 10.758, 9.01], [5.341, 3.411, 3.844], [0.705, 9.185, 10.009]], "Sr": [[9.121, 6.441, 5.276], [1.171, 1.55, 6.2], [3.995, 0.894, 9.629], [6.156, 10.295, 6.274], [6.544, 4.894, 0.043]], "Ta": [[9.209, 1.888, 0.897], [1.516, 8.297, 0.632], [4.971, 8.109, 10.436], [0.426, 0.136, 9.825], [3.337, 8.224, 6.507], [0.57, 3.789, 3.033], [7.469, 10.612, 9.561], [9.372, 10.33, 7.069], [2.543, 4.452, 7.964], [5.753, 5.933, 7.523], [0.052, 9.507, 4.619], [6.205, 5.166, 3.948], [3.402, 5.228, 1.368], [10.189, 4.297, 8.1]], "Zr": [[2.171, 6.954, 3.884], [8.656, 2.458, 4.96], [5.968, 8.137, 3.027], [6.951, 2.497, 8.213]]}}, "run_times": ["melt and quench on the learned potential PET-MAD-S 1.6 (with VASP's single points, to correct its pressure), 6 runs (101 to 104 atoms): 3,739 to 4,314 s each on 4 vCPUs (Intel Xeon).", "r²SCAN+rVV10 relaxation in VASP, 6 runs (101 to 104 atoms): 425 to 2,055 s each on 16 vCPUs (AMD EPYC, Intel Xeon).", "r²SCAN response to a field in VASP, 4 runs (101 to 104 atoms): 1,502 to 2,838 s each on 16 vCPUs (AMD EPYC, Intel Xeon).", "r²SCAN+rVV10 force constants in VASP, 4 runs (101 to 104 atoms): 664 to 1,543 s each on 16 vCPUs (AMD EPYC).", "r²SCAN+rVV10 elastic constants in VASP, 6 runs (101 to 104 atoms): 869 to 2,617 s each on 16 vCPUs (AMD EPYC, Intel Xeon).", "HSE06 levels in VASP, 4 runs (101 to 104 atoms): 237 to 562 s each on 16 vCPUs (AMD EPYC, Intel Xeon).", "r²SCAN optical spectrum in VASP, 4 runs (101 to 104 atoms): 622 to 1,370 s each on 16 vCPUs (AMD EPYC, Intel Xeon)."]}